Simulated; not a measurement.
{"formula": "La2CoAl4Ge2", "space_group": "I4/mmm", "property": "optical response and colour of a metal", "method": {"name": "r²SCAN", "program": "dft", "known_error": "In our tests on 21 metals, its reflectance near 633 nm missed the measured one by 4 percentage points in the median, but by 19 to 28 in copper, TiN and AuAl₂, and in an earlier test by 38 in VN."}, "notes": ["The spectrum is that of independent particles, without local fields or spin–orbit coupling. The free electrons' damping isn't calculated, but taken as 0.1 eV. The transitions between bands are smeared by 0.1 eV, and their lifetimes, which would smooth peaks and dips, are left out.", "A reflectance is a flat surface's at normal incidence, and the colour is that of its mirror reflection in daylight. They and ε are means over polarisations. The film is free-standing and has that mean ε, and the sunlight is AM1.5G. The sphere is far smaller than the wavelength, and a value for a range is a mean over photon energy. The dip is the lowest clear local minimum from 390 to 750 nm, and its place is only rough.", "These are the figures of the magnetic order that is given, and can change much with that order. The plasma energy and colour can be far off if the moments are false. r²SCAN misplaces the f levels of La, so the transitions from or to them are unreliable.", "The lowest plasmon is taken as the first energy at which ε₁ rises through zero with an ε₂ under 2, or under 5 if that zero is sharp. The strongest peak of energy loss can lie far higher. Over 8 eV ε₁ often grazes zero, so the plasmon can be many eV wide, and another zero could have counted. Its energy hasn't been tested against measurement.", "The remaining notes are on the crystal's structure and ground state.", "r²SCAN puts the magnetic metals Cr, Fe and Co too low in energy beside many of their compounds, so one that has been made can seem unstable, most of all where that element is among its competing phases."], "caution": "The crystal's structure or ground state is in some doubt; see the notes after the results.", "values": {"unscreened_plasma_energy_of_free_electrons_eV": 2.89, "least_unscreened_plasma_energy_over_polarisations_eV": 1.25, "polarisation_of_plasmon_and_onset": "across c", "lowest_plasmon_eV": 14.72, "interband_onset_eV": null, "reflectance_percent": {"450 nm": 47, "550 nm": 43, "633 nm": 45, "650 nm": 46}, "permittivity_at_633_nm": {"ε1": 6.4, "ε2": 16}, "dip_in_reflectance": {"wavelength_nm": 540, "reflectance_percent": 43}, "interband_ε2": {"0.5 eV": 14, "0.75 eV": 18, "1 eV": 23, "1.25 eV": 25, "1.5 eV": 20, "2 eV": 16, "3 eV": 19, "5 eV": 10}, "colour_CIELAB": {"L*": 72, "a*": 3, "b*": -3, "C*": 4}, "sunlight_absorbed_by_an_opaque_piece_percent": 51, "daylight_through_a_10_nm_film_percent": 28, "width_of_hyperbolic_range_eV": 0.14, "absorption_of_a_small_sphere_in_water_um2_per_um3": {"400 to 700 nm": 11, "700 to 1350 nm": 4.9}, "mean_interband_ε2_from_800_to_2500_nm": 21}, "structure": {"cell": {"a": 4.222, "c": 20.309}, "sites": [["La", "4e", 0, 0, 0.1833], ["Co", "2a", 0, 0, 0], ["Al", "8g", 0, 0.5, 0.0623], ["Ge", "4e", 0, 0, 0.3484]], "relaxed_in": "r²SCAN", "starting_structure": "a guess, made by putting other elements into another crystal's structure, and relaxing or resizing it with learned potentials"}, "ground_state": {"method": "r²SCAN", "program": "dft", "energy_above_hull_meV_per_atom": 33, "magnetic_order": "ferromagnetic", "kind_of_order_is_decided_in_this_method": false}, "notes_on_the_results": {"notes": ["The free electrons' plasma energy is 2.89 eV (3.4 across c and 1.2 along c). The plasmon is given for light polarised across c, where the crystal conducts best. That polarisation's ε₁ first rises through zero at 0.65 eV, but with an ε₂ of 20 that is too damped to count as a plasmon. The lowest zero that is sharp, or has little loss, is the plasmon at 14.72 eV.", "Up to 8 eV, the mean ε₂ of the transitions between bands has local peaks of 25 at 1.2 eV and 20 at 3.0 eV. For light polarised across c, the ε₂ of the transitions between bands is already over 1 at 0.3 eV, the lowest energy that is looked at, so no onset is given. A clear window, in which it stays under 1 just above the plasmon, is looked for only where the plasmon lies under 5 eV.", "At 633 nm, depending on the polarisation, it reflects 44% across c and 49% along c, a contrast of 6 points by the unrounded values.", "The absorption of a small sphere of it in water has no strong, clear peak between 0.5 and 5 eV, but rises to 52 μm² per μm³ by 5 eV. The sphere's plasmon needs ε₁ near −3.5 and a small ε₂.", "From 0.33 eV to 0.47 eV the crystal is hyperbolic: ε₁ is negative for one polarisation and positive for another, and in both larger in size than ε₂. The loss matters least at 0.36 eV, where ε is −64 + 43i across c and 19 + 12i along c. Its lower end is set by the positive ε₁, and just beyond it ε is 14 + 15i along c. Its upper end is set by the negative ε₁, and just beyond it ε is −25 + 26i across c.", "The remaining notes are on the crystal's structure and ground state.", "The magnetic order is undecided, since a rougher run with opposed spins, which are slight within the atomic spheres, ended near or below parallel spins and wasn't followed up. DFT often gives a metal weak moments that the real one lacks, so this one's may not be real."]}, "run_times": {"this_property": ["r²SCAN single point with independent-particle optics (9 atoms, 576 k-points, 82 empty bands, k·p interpolation between the k-points, spin-polarised): 7.9 min on 16 vCPUs (AMD EPYC)."]}}